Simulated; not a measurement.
{"material": "amorphous SiO₂/largely crystalline HfO₂ with an oxide layer of 75% Mg and 25% Li", "family": "dipole layers between amorphous silica and largely crystalline hafnia", "design": {"dopant": "Mg", "codopant": "Li", "share": 25}, "added_cations_1e14_per_cm2": {"Li": 1.81, "Mg": 5.44}, "method": "Learned potentials made this structure. NEP89 quenched the two films, and PET-MAD relaxed them, and then, with every mass set to 25 u, melted the middle of the stack at 5000 K, held it at 3200 K for 4.5 ps, cooled it to 1400 K in 9 ps and then to 100 K, and relaxed it. r²SCAN at 500 eV (PAW, Γ point, dipole correction) then relaxed it for up to 12 steps, towards 0.12 eV/Å. Atoms tagged 0 stayed where the potentials put them, and those tagged 2 moved as one body. The undoped stacks' and crystalline oxides' values were calculated beforehand in the DFT code, with the same PAW files. A threshold shift is the vacuum step of a blank, which is the same stack with a layer of HfO₂, less this stack's.", "check_against_measurements": "This method missed its check: for six elements, differences between mean shifts were 0.32 V off, where 0.25 was allowed and predicting no change gives 0.44. That supports a large change's direction, and not its size. The other quantities are unchecked. No measured shift was compared for Li.", "limits": "There is no silicon channel, gate metal or fixed charge, and the layer was put at the interface by hand. The potentials have no explicit long-range electrostatics. PET-MAD's energies favour large dipoles more than r²SCAN's do, so it probably exaggerates differences between layers. The slab's free faces can set its gap. The melt's height is fixed by an assumed volume for each oxide, which the added thickness mostly repeats.", "note": "This is one small glass. Its step scatters from glass to glass by 0.6 to 1.2 V, depending on the layer, so only the mean of many is a prediction. A state's shares are as the DFT code divides it among the atoms, and another division would give other shares.", "zero_of_the_shifts": "The blank only adds HfO₂ to HfO₂, which should shift nothing, yet its vacuum step lies 0.26 ± 0.05 V from that of the stack with no layer, for an unknown cause. So the zero of these shifts is unsure by about that much, and those from the blank were mostly more negative than the measured ones.", "threshold_shift_of_all_cells_V": {"mean": -0.521, "standard_error": 0.086, "cells": 126, "mean_from_the_stack_with_no_layer": -0.262}, "r2SCAN": {"vacuum_step_hafnia_less_silica_eV": -1.599, "slab_gap_eV": 3.896, "highest_filled_state_shares": {"O": 0.95, "Si": 0.03, "Hf": 0.01, "Li": 0.0, "Mg": 0.01}, "lowest_empty_state_shares": {"O": 0.39, "Si": 0.0, "Hf": 0.61, "Li": 0.0, "Mg": 0.0}, "threshold_shift_V": 0.865, "largest_force_left_eV_per_angstrom": 0.09, "dopants": {"Li": {"effective_coordination_number": 3.47, "oxygen_bond_angstrom": 1.907, "share_of_its_oxygens_on_Si": 0.38, "share_of_its_oxygens_on_Hf": 0.62}, "Mg": {"effective_coordination_number": 4.11, "oxygen_bond_angstrom": 1.999, "share_of_its_oxygens_on_Si": 0.45, "share_of_its_oxygens_on_Hf": 0.68}}, "Si_O_Si_bridges": 42, "oxygens_on_one_Si": 12, "O_O_bonds": 0}, "structure_from_the_learned_potentials": {"cell_angstrom": [10.5, 10.5, 28.0], "elements": "O O Si O O O O O O O Si O O O Si Si O O Si Si O O Si Si O O Si O Si Si O Si Si Si Si Si O Si Si O Si O Si O O O O O Si O O O O O O Si O O O O O O O Si O O Si O O O O O O Hf Hf Hf O O O Hf O O O O O Hf O O O Hf Hf Hf O O O Hf O O O O O Hf O O O O O O O Hf O O O O Hf O Hf O O Hf Hf O O O Hf O O O O O Hf O Hf Hf Hf Hf O Hf O O O Hf O Hf Li O O O O O Mg O Mg Mg O Mg Mg Mg Li", "tags": "101000101101001011110110100000111000111111111010111100001000001000010111221122212111221111121222212112122121221211111212211122222221111211122221111111111111111", "positions_angstrom": [[8.435, 8.866, 10.153], [10.096, 2.97, 6.232], [4.723, 8.143, 13.763], [10.276, 7.886, 8.355], [8.275, 9.634, 7.711], [0.673, 5.413, 7.473], [0.707, 4.295, 10.869], [6.567, 9.819, 5.566], [1.012, 6.582, 9.945], [1.787, 9.195, 12.237], [7.968, 6.648, 6.58], [7.717, 5.064, 13.309], [10.433, 0.871, 7.776], [6.603, 4.826, 8.573], [8.43, 9.294, 11.721], [10.237, 1.318, 6.221], [4.77, 3.506, 13.748], [1.228, 1.272, 11.834], [10.124, 1.45, 12.177], [1.633, 5.682, 11.098], [8.426, 7.992, 5.725], [2.363, 2.323, 16.139], [5.017, 2.966, 12.207], [3.906, 7.888, 8.131], [3.278, 5.71, 10.805], [9.047, 0.356, 5.597], [1.273, 0.52, 8.607], [5.052, 3.951, 6.751], [8.095, 9.594, 6.098], [8.754, 8.41, 8.663], [6.003, 3.763, 11.155], [4.428, 6.9, 10.857], [3.334, 1.942, 9.98], [2.573, 0.771, 6.067], [4.541, 2.48, 7.202], [5.128, 10.182, 6.232], [4.373, 7.598, 12.277], [8.569, 4.876, 14.599], [1.911, 10.362, 11.219], [8.934, 7.988, 12.528], [6.749, 4.872, 10.222], [6.932, 9.712, 12.16], [6.085, 0.205, 13.184], [3.572, 2.899, 11.318], [1.319, 6.254, 12.534], [2.347, 10.496, 7.503], [10.133, 1.946, 13.693], [4.578, 6.407, 7.982], [9.687, 3.85, 10.277], [9.451, 2.466, 11.088], [6.023, 6.286, 10.793], [8.37, 4.838, 10.524], [7.896, 7.128, 8.15], [5.435, 1.147, 6.914], [3.135, 2.264, 6.406], [9.962, 4.317, 7.194], [9.441, 0.012, 11.991], [4.354, 2.448, 8.808], [2.32, 7.533, 7.892], [6.473, 6.124, 6.223], [8.878, 5.3, 6.47], [1.109, 0.936, 5.386], [4.177, 8.074, 9.735], [0.96, 6.769, 8.367], [9.624, 3.639, 8.641], [4.681, 8.892, 7.117], [5.628, 5.337, 7.374], [1.876, 1.948, 9.218], [3.78, 10.468, 5.308], [3.542, 7.622, 14.765], [0.075, 3.984, 16.926], [1.043, 10.028, 9.838], [5.769, 5.639, 20.682], [7.024, 2.137, 22.263], [8.582, 4.798, 17.535], [5.912, 2.253, 18.49], [8.492, 5.641, 20.868], [5.77, 2.137, 20.681], [5.732, 0.388, 22.638], [3.55, 7.329, 16.712], [5.73, 7.394, 22.637], [4.659, 7.326, 19.033], [2.102, 3.844, 14.187], [5.513, 1.435, 12.266], [0.477, 3.889, 22.63], [9.608, 7.389, 21.156], [5.385, 8.262, 16.723], [9.951, 6.363, 17.923], [4.661, 5.448, 16.721], [3.65, 3.808, 15.524], [8.756, 0.008, 17.336], [7.026, 9.136, 22.263], [8.553, 6.215, 15.606], [3.244, 2.14, 20.877], [5.772, 9.134, 20.68], [9.606, 3.889, 21.155], [0.478, 0.388, 22.63], [6.993, 3.946, 18.486], [8.494, 9.138, 20.869], [4.527, 3.749, 19.07], [7.417, 9.462, 18.423], [4.356, 7.392, 21.168], [0.068, 9.199, 17.48], [8.173, 7.387, 22.686], [2.918, 3.889, 22.69], [2.241, 5.506, 16.315], [5.73, 3.891, 22.638], [2.029, 7.285, 18.284], [8.171, 3.889, 22.682], [1.769, 9.138, 22.263], [9.547, 3.794, 19.087], [0.476, 7.389, 22.63], [8.44, 8.941, 15.996], [4.921, 2.414, 16.629], [5.612, 5.51, 18.51], [1.951, 0.852, 18.557], [0.341, 2.274, 18.43], [0.52, 5.633, 20.674], [0.604, 7.524, 14.828], [1.77, 5.637, 22.262], [7.025, 5.639, 22.263], [3.169, 9.36, 17.359], [4.744, 0.516, 18.893], [7.321, 1.442, 17.324], [9.607, 0.39, 21.157], [3.242, 9.142, 20.877], [2.918, 0.39, 22.692], [3.242, 5.641, 20.876], [0.517, 2.137, 20.675], [8.173, 0.388, 22.685], [4.358, 0.39, 21.169], [9.695, 0.607, 19.07], [9.902, 7.669, 16.292], [1.593, 9.344, 18.65], [5.557, 9.144, 18.495], [4.358, 3.891, 21.166], [10.16, 1.466, 16.619], [0.51, 2.851, 15.236], [10.151, 4.577, 14.414], [0.519, 9.134, 20.675], [8.49, 2.138, 20.869], [1.771, 2.138, 22.262], [2.916, 7.389, 22.691], [1.224, 5.369, 18.121], [1.96, 3.042, 12.39], [7.231, 6.357, 17.779], [6.918, 0.806, 14.382], [4.83, 9.772, 13.712], [7.971, 3.808, 15.736], [1.801, 3.676, 18.861], [3.345, 0.844, 17.04], [6.168, 7.495, 14.121], [6.758, 2.235, 15.563], [1.33, 5.714, 14.396], [3.357, 0.423, 10.615], [6.966, 7.512, 15.915], [7.299, 6.799, 12.693], [0.459, 8.004, 12.909], [3.026, 2.455, 19.093]]}, "structure_after_r2SCAN": {"cell_angstrom": [10.5, 10.5, 28.0], "elements": "O O Si O O O O O O O Si O O O Si Si O O Si Si O O Si Si O O Si O Si Si O Si Si Si Si Si O Si Si O Si O Si O O O O O Si O O O O O O Si O O O O O O O Si O O Si O O O O O O Hf Hf Hf O O O Hf O O O O O Hf O O O Hf Hf Hf O O O Hf O O O O O Hf O O O O O O O Hf O O O O Hf O Hf O O Hf Hf O O O Hf O O O O O Hf O Hf Hf Hf Hf O Hf O O O Hf O Hf Li O O O O O Mg O Mg Mg O Mg Mg Mg Li", "tags": "101000101101001011110110100000111000111111111010111100001000001000010111221122212111221111121222212112122121221211111212211122222221111211122221111111111111111", "positions_angstrom": [[8.426, 8.825, 10.146], [10.096, 2.97, 6.232], [4.723, 8.08, 13.674], [10.276, 7.886, 8.355], [8.275, 9.634, 7.711], [0.673, 5.413, 7.473], [0.732, 4.267, 10.829], [6.567, 9.819, 5.566], [1.006, 6.573, 9.94], [1.813, 9.19, 12.226], [7.968, 6.648, 6.58], [7.726, 5.017, 13.158], [10.433, 0.871, 7.776], [6.603, 4.826, 8.573], [8.457, 9.252, 11.702], [10.237, 1.318, 6.221], [4.856, 3.433, 13.679], [1.229, 1.257, 11.805], [10.118, 1.423, 12.117], [1.676, 5.643, 11.038], [8.426, 7.992, 5.725], [2.375, 2.269, 16.021], [5.062, 2.898, 12.142], [3.906, 7.888, 8.131], [3.306, 5.654, 10.684], [9.047, 0.356, 5.597], [1.273, 0.52, 8.607], [5.052, 3.951, 6.751], [8.095, 9.594, 6.098], [8.754, 8.41, 8.663], [6.039, 3.702, 11.098], [4.442, 6.856, 10.794], [3.338, 1.919, 9.96], [2.573, 0.771, 6.067], [4.541, 2.48, 7.202], [5.128, 10.182, 6.232], [4.319, 7.542, 12.208], [8.631, 4.827, 14.411], [1.921, 10.348, 11.2], [8.982, 7.949, 12.495], [6.772, 4.842, 10.203], [6.939, 9.623, 12.101], [6.095, 0.126, 13.098], [3.598, 2.866, 11.297], [1.411, 6.226, 12.473], [2.347, 10.496, 7.503], [10.077, 1.9, 13.628], [4.578, 6.407, 7.982], [9.7, 3.846, 10.262], [9.453, 2.45, 11.04], [6.036, 6.25, 10.768], [8.393, 4.843, 10.5], [7.896, 7.128, 8.15], [5.435, 1.147, 6.914], [3.135, 2.264, 6.406], [9.962, 4.317, 7.194], [9.447, -0.014, 11.921], [4.354, 2.448, 8.808], [2.32, 7.533, 7.892], [6.473, 6.124, 6.223], [8.878, 5.3, 6.47], [1.109, 0.936, 5.386], [4.202, 8.074, 9.721], [0.96, 6.769, 8.367], [9.624, 3.639, 8.641], [4.681, 8.892, 7.117], [5.628, 5.337, 7.374], [1.873, 1.946, 9.216], [3.78, 10.468, 5.308], [3.55, 7.544, 14.664], [0.118, 3.961, 16.746], [1.043, 10.017, 9.828], [5.798, 5.553, 20.457], [7.053, 2.051, 22.038], [8.624, 4.734, 17.342], [5.963, 2.173, 18.276], [8.521, 5.555, 20.644], [5.799, 2.052, 20.456], [5.761, 0.302, 22.413], [3.565, 7.236, 16.601], [5.759, 7.308, 22.413], [4.676, 7.233, 18.806], [2.167, 3.8, 14.073], [5.544, 1.361, 12.169], [0.506, 3.804, 22.405], [9.638, 7.303, 20.931], [5.417, 8.18, 16.535], [9.953, 6.316, 17.802], [4.724, 5.362, 16.522], [3.694, 3.752, 15.424], [8.791, -0.028, 17.106], [7.055, 9.05, 22.038], [8.614, 6.15, 15.43], [3.274, 2.054, 20.652], [5.802, 9.048, 20.455], [9.636, 3.803, 20.93], [0.507, 0.303, 22.406], [7.043, 3.875, 18.278], [8.523, 9.052, 20.644], [4.577, 3.672, 18.85], [7.412, 9.479, 18.211], [4.385, 7.306, 20.943], [0.114, 9.158, 17.293], [8.203, 7.301, 22.461], [2.948, 3.803, 22.465], [2.282, 5.444, 16.237], [5.76, 3.806, 22.413], [2.033, 7.218, 18.183], [8.2, 3.803, 22.457], [1.798, 9.052, 22.038], [9.613, 3.728, 18.881], [0.506, 7.303, 22.406], [8.472, 8.876, 15.823], [4.957, 2.338, 16.442], [5.67, 5.43, 18.304], [1.992, 0.759, 18.381], [0.408, 2.182, 18.231], [0.549, 5.547, 20.449], [0.673, 7.465, 14.756], [1.799, 5.551, 22.037], [7.055, 5.553, 22.038], [3.211, 9.266, 17.202], [4.769, 0.46, 18.67], [7.39, 1.432, 17.103], [9.636, 0.304, 20.932], [3.271, 9.056, 20.652], [2.947, 0.304, 22.468], [3.272, 5.555, 20.651], [0.546, 2.051, 20.45], [8.202, 0.302, 22.46], [4.387, 0.304, 20.944], [9.721, 0.535, 18.858], [9.929, 7.611, 16.166], [1.618, 9.26, 18.486], [5.573, 9.084, 18.278], [4.388, 3.806, 20.941], [10.207, 1.411, 16.431], [0.547, 2.823, 15.092], [10.21, 4.539, 14.209], [0.548, 9.048, 20.45], [8.519, 2.052, 20.644], [1.8, 2.053, 22.037], [2.946, 7.303, 22.466], [1.218, 5.298, 18.041], [1.979, 3.022, 12.309], [7.272, 6.301, 17.579], [6.949, 0.718, 14.282], [4.83, 9.714, 13.632], [8.055, 3.745, 15.54], [1.855, 3.587, 18.688], [3.356, 0.744, 16.837], [6.173, 7.426, 13.979], [6.783, 2.228, 15.36], [1.403, 5.669, 14.313], [3.36, 0.399, 10.579], [7.006, 7.445, 15.751], [7.335, 6.765, 12.578], [0.518, 7.952, 12.852], [3.091, 2.369, 18.859]]}, "run_times": ["melt and quench of 2 cells with the learned potential PET-MAD, 64 runs (159 atoms): 2,486 to 4,878 s each on 4 vCPUs (AMD EPYC, Intel Xeon).", "r²SCAN relaxation, 127 runs (159 atoms): 87 to 1,360 s each on 16 vCPUs (AMD EPYC, Intel Xeon).", "HSE06 single point, 4 runs (159 atoms): 569 to 758 s each on 16 vCPUs (Intel Xeon)."]}